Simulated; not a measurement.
{"formula": "Cs3Mg2CdF9", "space_group": "P-3m1", "property": "electric field gradients and quadrupole couplings", "method": {"name": "r²SCAN", "program": "dft", "known_error": "In our tests on 74 crystals, 83 quadrupole couplings of various elements lay typically 10% from the measured ones, and within 25% four times in five, though small ones can be far off."}, "notes": ["The gradients are for atoms at rest. Vzz is the tensor's principal value of largest size. A coupling is the size of eQVzz/h, for the isotope's tabulated quadrupole moment Q (Stone, IAEA, INDC(NDS)-0833, 2021). A site's number counts its element's sites in the structure's order.", "The remaining notes are on the crystal's structure and ground state.", "The gap of a halide in r²SCAN is typically 25 to 35% too narrow, by our tests."], "values": {"sites": {"Cs1": {"Vzz_1e21_V_per_m2": 2.29, "asymmetry": 0.0, "isotope": "133Cs", "quadrupole_coupling_size_MHz": 0.19, "highest_NQR_line_MHz": 0.041}, "Cs2": {"Vzz_1e21_V_per_m2": -0.99, "asymmetry": 0.0, "isotope": "133Cs", "quadrupole_coupling_size_MHz": 0.082, "highest_NQR_line_MHz": 0.018}, "Mg": {"Vzz_1e21_V_per_m2": 0.067, "asymmetry": 0.0, "Vzz_axis": "along c", "isotope": "25Mg", "quadrupole_coupling_size_MHz": 0.32, "highest_NQR_line_MHz": 0.096}, "Cd": {"Vzz_1e21_V_per_m2": -0.97, "asymmetry": 0.0}, "F1": {"Vzz_1e21_V_per_m2": 6.38, "asymmetry": 0.03}, "F2": {"Vzz_1e21_V_per_m2": 7.88, "asymmetry": 0.01}}}, "structure": {"cell": {"a": 6.039, "c": 7.413}, "sites": [["Cs", "1a", 0, 0, 0], ["Cs", "2d", "1/3", "2/3", 0.3355], ["Mg", "2d", "1/3", "2/3", 0.8442], ["Cd", "1b", 0, 0, 0.5], ["F", "3e", 0.5, 0, 0], ["F", "6i", 0.176, 0.824, 0.6806]], "relaxed_in": "r²SCAN", "starting_structure": "a calculated one from the Alexandria database"}, "ground_state": {"method": "r²SCAN", "program": "dft", "energy_above_hull_meV_per_atom": 26, "magnetic_order": "none"}, "run_times": {"this_property": ["r²SCAN single point with electric field gradients (15 atoms, 144 k-points): 16 s on 4 vCPUs (Intel Xeon)."]}}